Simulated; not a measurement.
{"series": "The Σ3 (110) twist boundary in fcc crystals", "what_changes": "the crystal", "about": "These values are gathered from the members' own records, and the series may have further members that aren't given here. A pair of members is compared in the methods that have both. The methods disagree on it if two put it in opposite orders, each by more than any stated margin, and it's otherwise too close to tell if one is within that margin. Signs are counted likewise. A percentage is null where the mean size is within the margin. Agreement between methods doesn't show that they're right.", "quantities": [{"quantity": "the boundary's energy, in J/m²", "methods_and_checks": [{"for": ["Ag", "Al", "Au", "Cu", "Ir", "Rh"], "about": "DFT at 0 K in the DFT code, on the lowest form that a search with potentials found, but for any that was set aside. r²SCAN relaxed it, and PBEsol and RPBE are single points, scaled to their own bulk volumes. The parted faces keep the boundary's repeat, with no larger reconstruction, and may keep part of the boundary. This sort missed its lab check, of clean boundaries in metals. The median of three of our higher-energy boundaries stood for a polycrystal. The energies were measured hot, and ours are at 0 K. Works of separation are unchecked."}, {"for": ["Co", "Ni", "Pd", "Pt"], "about": "DFT at 0 K in the DFT code, on the lowest form that a search with potentials found, but for any that was set aside. The parted faces keep the boundary's repeat, with no larger reconstruction, and may keep part of the boundary. This sort missed its lab check, of clean boundaries in metals. The median of three of our higher-energy boundaries stood for a polycrystal. The energies were measured hot, and ours are at 0 K. Works of separation are unchecked."}], "members": [{"member": "Ag", "note": "Few or none of the search's random starts led straight to this form, so a lower one may well exist. A lower candidate was set aside, since its grains had distorted to their middles or its relaxation hadn't ended. With all its atoms free, the cleaved cell's thin grains or its second boundary changed, and r²SCAN's work of separation was 1.32 J/m². So the half of it around that boundary was held, which can leave the work a few per cent high. ", "r²SCAN": 0.451, "PBEsol": 0.561, "RPBE": 0.352}, {"member": "Al", "r²SCAN": 0.613, "PBEsol": 0.524, "RPBE": 0.462}, {"member": "Au", "r²SCAN": 0.292, "PBEsol": 0.416, "RPBE": 0.238}, {"member": "Co"}, {"member": "Cu", "note": "A lower candidate was set aside, since its grains had distorted to their middles or its relaxation hadn't ended. ", "r²SCAN": 0.793, "PBEsol": 0.82, "RPBE": 0.648}, {"member": "Ir", "r²SCAN": 1.29, "PBEsol": 1.432, "RPBE": 1.195}, {"member": "Ni"}, {"member": "Pd"}, {"member": "Pt"}, {"member": "Rh", "r²SCAN": 1.226, "PBEsol": 1.37, "RPBE": 1.11}]}, {"quantity": "the work of separation, in J/m²", "methods_and_checks": [{"for": ["Ag", "Al", "Au", "Cu", "Ir", "Rh"], "about": "DFT at 0 K in the DFT code, on the lowest form that a search with potentials found, but for any that was set aside. r²SCAN relaxed it, and PBEsol and RPBE are single points, scaled to their own bulk volumes. The parted faces keep the boundary's repeat, with no larger reconstruction, and may keep part of the boundary. This sort missed its lab check, of clean boundaries in metals. The median of three of our higher-energy boundaries stood for a polycrystal. The energies were measured hot, and ours are at 0 K. Works of separation are unchecked."}, {"for": ["Co", "Ni", "Pd", "Pt"], "about": "DFT at 0 K in the DFT code, on the lowest form that a search with potentials found, but for any that was set aside. The parted faces keep the boundary's repeat, with no larger reconstruction, and may keep part of the boundary. This sort missed its lab check, of clean boundaries in metals. The median of three of our higher-energy boundaries stood for a polycrystal. The energies were measured hot, and ours are at 0 K. Works of separation are unchecked."}], "members": [{"member": "Ag", "note": "Few or none of the search's random starts led straight to this form, so a lower one may well exist. A lower candidate was set aside, since its grains had distorted to their middles or its relaxation hadn't ended. With all its atoms free, the cleaved cell's thin grains or its second boundary changed, and r²SCAN's work of separation was 1.32 J/m². So the half of it around that boundary was held, which can leave the work a few per cent high. ", "r²SCAN": 1.8, "PBEsol": 1.94, "RPBE": 1.05}, {"member": "Al", "r²SCAN": 1.75, "PBEsol": 1.91, "RPBE": 1.45}, {"member": "Au", "r²SCAN": 1.72, "PBEsol": 2.14, "RPBE": 0.94}, {"member": "Co"}, {"member": "Cu", "note": "A lower candidate was set aside, since its grains had distorted to their middles or its relaxation hadn't ended. ", "r²SCAN": 3.07, "PBEsol": 3.24, "RPBE": 2.16}, {"member": "Ir", "r²SCAN": 5.38, "PBEsol": 5.7, "RPBE": 4.39}, {"member": "Ni"}, {"member": "Pd"}, {"member": "Pt"}, {"member": "Rh", "r²SCAN": 4.3, "PBEsol": 4.73, "RPBE": 3.45}]}, {"quantity": "the excess volume, in Å³/Å²", "methods_and_checks": [{"for": ["Ag", "Al", "Au", "Cu", "Ir", "Rh"], "about": "DFT at 0 K in the DFT code, on the lowest form that a search with potentials found, but for any that was set aside. r²SCAN relaxed it, and PBEsol and RPBE are single points, scaled to their own bulk volumes. The parted faces keep the boundary's repeat, with no larger reconstruction, and may keep part of the boundary. This sort missed its lab check, of clean boundaries in metals. The median of three of our higher-energy boundaries stood for a polycrystal. The energies were measured hot, and ours are at 0 K. Works of separation are unchecked."}, {"for": ["Co", "Ni", "Pd", "Pt"], "about": "DFT at 0 K in the DFT code, on the lowest form that a search with potentials found, but for any that was set aside. The parted faces keep the boundary's repeat, with no larger reconstruction, and may keep part of the boundary. This sort missed its lab check, of clean boundaries in metals. The median of three of our higher-energy boundaries stood for a polycrystal. The energies were measured hot, and ours are at 0 K. Works of separation are unchecked."}], "members": [{"member": "Ag", "note": "Few or none of the search's random starts led straight to this form, so a lower one may well exist. A lower candidate was set aside, since its grains had distorted to their middles or its relaxation hadn't ended. With all its atoms free, the cleaved cell's thin grains or its second boundary changed, and r²SCAN's work of separation was 1.32 J/m². So the half of it around that boundary was held, which can leave the work a few per cent high. ", "r²SCAN": 0.37}, {"member": "Al", "r²SCAN": 0.44}, {"member": "Au", "r²SCAN": 0.34}, {"member": "Co"}, {"member": "Cu", "note": "A lower candidate was set aside, since its grains had distorted to their middles or its relaxation hadn't ended. ", "r²SCAN": 0.1}, {"member": "Ir", "r²SCAN": 0.36}, {"member": "Ni"}, {"member": "Pd"}, {"member": "Pt"}, {"member": "Rh", "r²SCAN": 0.32}]}]}